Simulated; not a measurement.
{"formula": "Ra2CdNpO6", "space_group": "Fm-3m", "property": "electric field gradients and quadrupole couplings", "method": {"name": "r²SCAN+U (U = 1 eV on Np)", "program": "dft", "known_error": "In our tests on 74 crystals, none a known magnet or with a U, 83 quadrupole couplings lay typically 10% from the measured ones, but small ones can be far off, and in four salts with nearly degenerate d orbitals Fe's Mössbauer splittings were mostly 1.6 to 3 times too large."}, "notes": ["The gradients are for atoms at rest. Vzz is the tensor's principal value of largest size. A coupling is the size of eQVzz/h, for the isotope's tabulated quadrupole moment Q (Stone, IAEA, INDC(NDS)-0833, 2021).", "Spin–orbit coupling is left out, which can move the gradients at and beside Np. In our tests it moved some heavy elements' by next to nothing, and Bi's in Bi₂Se₃ by over half.", "We haven't compared a gradient at Ra with measurement, so the known error doesn't cover it.", "The gradients are those of the magnetic state, whose order, uneven filling of the orbitals or slight distortion can give a site a gradient or an asymmetry that the structure's symmetry forbids. Where it makes a site's atoms differ, the largest is given. An NQR line leaves out the hyperfine field of that order, which would split it.", "The remaining notes are on the crystal's structure and ground state.", "Nearly all the compounds of Ra from which the hull is built are copies of like elements' compounds, so a missing competing phase is likelier than usual.", "The ground state's moments on neptunium are the spins alone, without the orbital moments that spin–orbit coupling brings. The real moments on neptunium, and their order, may be quite different, or they may vanish.", "With spin–orbit coupling a gap in r²SCAN+U is usually too narrow, so it needn't be nearer the real one than the gap without.", "r²SCAN+U can choose the wrong magnetic order, or give one to a crystal that really has none."], "caution": "The crystal's structure or ground state is in some doubt; see the notes after the results.", "structure": {"cell": {"a": 8.697}, "sites": [["Ra", "8c", 0.25, 0.25, 0.25], ["Cd", "4a", 0, 0, 0], ["Np", "4b", 0.5, 0.5, 0.5], ["O", "24e", 0.2626, 0, 0]], "relaxed_in": "r²SCAN+U (U = 1 eV on Np)", "starting_structure": "a guess, made by putting other elements into another crystal's structure, with its cell estimated from like compounds, by learned potentials and a fit to DFT's volumes"}, "values": {"sites": {"Ra": {"Vzz_1e21_V_per_m2": -0.007, "asymmetry": 0.0}, "Cd": {"Vzz_1e21_V_per_m2": 0.033, "asymmetry": 0.0}, "Np": {"Vzz_1e21_V_per_m2": null}, "O": {"Vzz_1e21_V_per_m2": 3.96, "asymmetry": 0.0, "Vzz_axis": "along ⟨100⟩ (along its bonds to Cd and Np)", "isotope": "17O", "quadrupole_coupling_size_MHz": 2.45, "highest_NQR_line_MHz": 0.735}}}, "ground_state": {"method": "r²SCAN+U", "program": "dft", "energy_above_hull_meV_per_atom": 0, "magnetic_order": "antiferromagnetic"}, "notes_on_the_results": {"notes": ["In 10²¹ V/m², Vzz comes out as +0.14 (asymmetry 0.00) at Np. That isn't given as a value, since the f shell may be partly filled, and this calculation can't be relied on for which of its orbitals are filled.", "Among the atoms of O, Vzz lies along 3 different directions.", "By Löwdin's projections, O's p orbital along the axis of Vzz holds 1.55 electrons, and the two across it 1.67 each on average. These counts move charge from anions to cations, so they compare only between sites with like neighbours, and to about 0.03 electron. In our tests an imbalance of under 0.2 electron followed the gradient poorly.", "The remaining notes are on the crystal's structure and ground state.", "The electrons with a U may settle in several states, and this is the lowest that a search found in this cell."]}, "run_times": {"this_property": ["r²SCAN+U single point with electric field gradients (20 atoms, 108 k-points, spin-polarised): 11 s on 16 vCPUs (Intel Xeon).", "r²SCAN+U single point (20 atoms, 108 k-points, spin-polarised): 20 s on 16 vCPUs (Intel Xeon).", "Together these used 8.3 vCPU-minutes."]}}